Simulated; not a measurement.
{"formula": "MnIr4", "space_group": "I4/m", "property": "surface energy and work function", "of": {"face": "(1 0 1)", "termination": "half a plane of Mn, with Ir at 0.64 Å beneath it as cut"}, "method": {"name": "r²SCAN on a slab", "program": "dft", "known_error": "In our r²SCAN tests on four faces of Fe and Ni, work functions were 0.25 to 1.0 eV too low, and Fe's mean surface energy matched measurement; other magnets' are untested."}, "notes": ["Those differ slightly, which adds to the error of any difference between the runs, and can by itself fail a check.", "The slab was started in the crystal's magnetic order, and no other was tried at the face.", "The surface stress is rough: in our test on one face of a metal, it went from 0.8 to 1.9 N/m with the mesh and the thickness.", "The moments are sizes, for each element's outermost atoms, however deep those lie. Each is within a sphere whose radius is about 0.4 of its atom's shortest bond, so a change in that bond at the face changes the value by that alone.", "The cut leaves half of one plane on each side, and a face that ends in a whole plane can have very different values.", "The cut breaks 32.4 Ir–Ir (2.69 to 2.71 Å) and 27.7 Mn–Ir (2.69 to 2.72 Å) bonds per nm², for the two new faces together.", "The slab is bare and stoichiometric. A learned potential (PET-OMat) chose its cut and starting positions, from which r²SCAN relaxed it. A reconstruction may have been missed, and no other thickness was tried.", "The values leave out spin–orbit coupling.", "The remaining notes are on the crystal's structure and ground state.", "A non-collinear magnetic order, of which none was calculated, may be lower.", "r²SCAN can give a metal moments that are too large, or that the real one lacks, and can choose the wrong order."], "structure": {"cell": {"a": 6.044, "c": 3.837}, "sites": [["Mn", "2a", 0, 0, 0], ["Ir", "8h", 0.1986, 0.3976, 0]], "relaxed_in": "r²SCAN", "starting_structure": "a calculated one, made by putting other elements into a structure from the Materials Project or the Crystallography Open Database and relaxing it with the learned potential PET-OMat", "slab": {"atoms": 80, "thickness_A": 13.0, "surface_cell": {"a": 6.04, "b": 14.32, "gamma": 90.0}}}, "values": {"surface_energy_J_per_m2": 2.8, "work_function_eV": 4.64, "tensile_surface_stress_averaged_over_directions_N_per_m": 1.7, "outer_atoms_move_out_from_slab_middle_A": {"Mn": -0.08}, "moment_within_spheres_of_topmost_atoms_μB": {"Mn": 4.09}, "their_moment_within_spheres_in_the_crystal_μB": {"Mn": 3.54}}, "ground_state": {"method": "r²SCAN", "program": "dft", "energy_above_hull_meV_per_atom": 17, "magnetic_order": "antiferromagnetic"}, "notes_on_the_results": {"notes": ["Another cut of this face gives 2.8 J/m², as the mean of its two sides."]}, "run_times": {"this_property": ["The learned potential PET-OMat, first guess at the structure, which DFT may not use (10 atoms): 12 s on 4 vCPUs (Intel Xeon).", "The learned potential PET-OMat, screening and relaxations of candidate slabs, 3 runs (at most 96 atoms): from 48 s (1 face) to 81 s (15 faces) on 16 vCPUs, summing to 3.3 min.", "r²SCAN relaxation in a fixed cell (50 atoms, 24 k-points, spin-polarised, cell with vacuum, 5 steps): 91 s on 16 vCPUs (AMD EPYC).", "r²SCAN single point (50 atoms, 48 k-points, spin-polarised, cell with vacuum): 6.2 min on 32 vCPUs (Intel Xeon).", "r²SCAN single point, 2 runs (10 atoms, spin-polarised): 32 s (1,440 k-points) and 35 s (1,512 k-points) on 16 vCPUs (AMD EPYC).", "r²SCAN relaxation in a fixed cell, 4 runs (spin-polarised, cell with vacuum): from 82 s (30 atoms, 50 k-points, 5 steps) to 9.7 min (80 atoms, 18 k-points, 6 steps) on 16 vCPUs (AMD EPYC), summing to 20 min.", "r²SCAN single point, 7 runs (spin-polarised): from 38 s (10 atoms, 1,680 k-points) to 10 min (80 atoms, 36 k-points, cell with vacuum) on 16 vCPUs (AMD EPYC), summing to 23 min.", "Together these used 16 vCPU-hours.", "These runs were for 5 cuts of its faces together."]}}